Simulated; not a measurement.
{"series": "A molecule breaks one of its bonds on a bare surface (the surface: bare InP(110))", "what_changes": "the etchant", "about": "These values are gathered from the members' own records, and the series may have further members that aren't given here. A pair of members is compared in the methods that have both. The methods disagree on it if two put it in opposite orders, each by more than any stated margin, and it's otherwise too close to tell if one is within that margin. Signs are counted likewise. A percentage is null where the mean size is within the margin. Agreement between methods doesn't show that they're right.", "quantities": [{"quantity": "the barrier from the lowest earlier minimum on the surface to the saddle, in eV", "methods_and_checks": ["Plane-wave PAW DFT on slabs in the DFT code, with no zero-point terms. A learned potential proposed the structures, r²SCAN+rVV10 converged them, and any other method is a single point on those. This sort of step hasn't been checked against measurements. Where 17 saddles from the same search were set against experiments, mostly for small molecules on silicon and metals, r²SCAN+rVV10's energy from the gas was off by 0.38 eV on average (70% of their mean size), and too low in 16. RPBE has no dispersion term, so can put a state that dispersion binds, as it does a large adsorbed molecule, far too high. The methods' agreement is therefore also counted without it."], "members": [{"member": "Br₂", "note": "Its own record lists a doubt. Its saddle is very loose, or another motion's.", "r²SCAN+rVV10": 0.1, "HSE06-D3(BJ)": 0.1, "rev-vdW-DF2": 0.1, "RPBE": 0.25}, {"member": "CCl₄", "note": "Its path leads to CCl₃ (near the surface, with no covalent bond to it) + Cl (on 1 In), in a form 2.28 eV above the lowest product found in r²SCAN+rVV10. The barrier to that one wasn't calculated.", "r²SCAN+rVV10": 0.53, "HSE06-D3(BJ)": 0.84, "rev-vdW-DF2": 0.51, "RPBE": 0.59}, {"member": "CF₃I", "note": "Its path leads to CF₃ (on 1 In) + I (on 1 P), in a form 1.58 eV above the lowest product found in r²SCAN+rVV10. The barrier to that one wasn't calculated.", "r²SCAN+rVV10": 0.94, "HSE06-D3(BJ)": 1.05, "rev-vdW-DF2": 0.85, "RPBE": 1.01, "ωB97M-V": 1.22}, {"member": "CF₄", "r²SCAN+rVV10": 2.41, "HSE06-D3(BJ)": 2.84, "rev-vdW-DF2": 2.16, "RPBE": 2.41}, {"member": "CHF₃", "r²SCAN+rVV10": 1.21, "HSE06-D3(BJ)": 1.49, "rev-vdW-DF2": 1.21, "RPBE": 1.5, "ωB97M-V": 1.49}, {"member": "CH₂F₂", "r²SCAN+rVV10": 0.86, "HSE06-D3(BJ)": 1.07, "rev-vdW-DF2": 0.85, "RPBE": 1.07, "ωB97M-V": 1.14}, {"member": "CH₃Cl", "r²SCAN+rVV10": 0.54, "HSE06-D3(BJ)": 0.67, "rev-vdW-DF2": 0.54, "RPBE": 0.7, "ωB97M-V": 0.81}, {"member": "CH₃F", "r²SCAN+rVV10": 0.64, "HSE06-D3(BJ)": 0.83, "rev-vdW-DF2": 0.63, "RPBE": 0.84, "ωB97M-V": 0.89}, {"member": "COF₂", "r²SCAN+rVV10": 0.09, "HSE06-D3(BJ)": 0.17, "rev-vdW-DF2": 0.05, "RPBE": 0.17, "ωB97M-V": 0.25}, {"member": "ClF₃", "note": "A path with no barrier was found."}, {"member": "Cl₂", "note": "Its path leads to Cl (on 1 In and 1 P) + Cl (on 1 In), in a form 1.04 eV above the lowest product found in r²SCAN+rVV10. The barrier to that one wasn't calculated.", "r²SCAN+rVV10": 0.06, "HSE06-D3(BJ)": 0.17, "rev-vdW-DF2": 0.04, "RPBE": 0.21}, {"member": "F₂", "note": "A path with no barrier was found."}, {"member": "NF₃", "r²SCAN+rVV10": 0.08, "HSE06-D3(BJ)": 0.34, "rev-vdW-DF2": 0.05, "RPBE": 0.19, "ωB97M-V": 0.34}, {"member": "PF₃", "note": "Its own record lists a doubt. Its saddle is very loose, or another motion's.", "r²SCAN+rVV10": 0.5, "HSE06-D3(BJ)": 0.56, "rev-vdW-DF2": 0.42, "RPBE": 0.57, "ωB97M-V": 0.6}, {"member": "SF₄", "note": "Its own record lists a doubt. Its saddle is very loose, or another motion's.", "r²SCAN+rVV10": 0.09, "HSE06-D3(BJ)": 0.19, "rev-vdW-DF2": 0.07, "RPBE": 0.25, "ωB97M-V": 0.16}, {"member": "SF₆", "note": "Its own record lists a doubt. Its path leads to 2 F (each on 1 In) + SF₄ (near the surface, with no covalent bond to it), in a form 0.50 eV above the lowest product found in r²SCAN+rVV10. The barrier to that one wasn't calculated.", "r²SCAN+rVV10": 0.96, "HSE06-D3(BJ)": 1.37, "rev-vdW-DF2": 0.59, "RPBE": 0.59}, {"member": "SOCl₂", "note": "Its own record lists a doubt. Its saddle is very loose, or another motion's.", "r²SCAN+rVV10": 0.01, "HSE06-D3(BJ)": 0.02, "rev-vdW-DF2": 0.0, "RPBE": 0.04}, {"member": "XeF₂", "note": "Its path leads to 2 F (each on 1 In) + Xe (near the surface, with no covalent bond to it), in a form 1.28 eV above the lowest product found in r²SCAN+rVV10. The barrier to that one wasn't calculated.", "r²SCAN+rVV10": 0.08, "HSE06-D3(BJ)": 0.31, "rev-vdW-DF2": 0.0, "RPBE": -0.02}], "agreement": {"margin": 0.03, "all methods but RPBE": {"on_each_member's_sign": {"agree": 14, "disagree": 0, "too_close_to_tell": 2}, "on_each_pair's_order": {"agree": 97, "disagree": 10, "too_close_to_tell": 13}}, "all methods": {"on_each_member's_sign": {"agree": 14, "disagree": 0, "too_close_to_tell": 2}, "on_each_pair's_order": {"agree": 94, "disagree": 16, "too_close_to_tell": 10}}, "HSE06-D3(BJ) against r²SCAN+rVV10": {"on_each_member's_sign": {"agree": 15, "disagree": 0, "too_close_to_tell": 1}, "on_each_pair's_order": {"agree": 100, "disagree": 1, "too_close_to_tell": 19}, "mean_difference": 0.182, "mean_absolute_difference_as_percent_of_the_mean_size": 32.1, "mean_absolute_difference_in_changes_between_members_as_percent_of_their_mean_size": 23.5}, "rev-vdW-DF2 against r²SCAN+rVV10": {"on_each_member's_sign": {"agree": 14, "disagree": 0, "too_close_to_tell": 2}, "on_each_pair's_order": {"agree": 99, "disagree": 2, "too_close_to_tell": 19}, "mean_difference": -0.0644, "mean_absolute_difference_as_percent_of_the_mean_size": 11.3, "mean_absolute_difference_in_changes_between_members_as_percent_of_their_mean_size": 14.2}, "ωB97M-V against r²SCAN+rVV10": {"on_each_member's_sign": {"agree": 9, "disagree": 0}, "on_each_pair's_order": {"agree": 33, "disagree": 0, "too_close_to_tell": 3}, "mean_difference": 0.217, "mean_absolute_difference_as_percent_of_the_mean_size": 39.4, "mean_absolute_difference_in_changes_between_members_as_percent_of_their_mean_size": 18.7}, "RPBE against r²SCAN+rVV10": {"on_each_member's_sign": {"agree": 14, "disagree": 0, "too_close_to_tell": 2}, "on_each_pair's_order": {"agree": 96, "disagree": 5, "too_close_to_tell": 19}, "mean_difference": 0.0794, "mean_absolute_difference_as_percent_of_the_mean_size": 24.3, "mean_absolute_difference_in_changes_between_members_as_percent_of_their_mean_size": 24.0}}}, {"quantity": "the largest rise on the whole way from the reactants to the products, any desorption included, in eV", "methods_and_checks": ["Plane-wave PAW DFT on slabs in the DFT code, with no zero-point terms. A learned potential proposed the structures, r²SCAN+rVV10 converged them, and any other method is a single point on those. This sort of step hasn't been checked against measurements. Where 17 saddles from the same search were set against experiments, mostly for small molecules on silicon and metals, r²SCAN+rVV10's energy from the gas was off by 0.38 eV on average (70% of their mean size), and too low in 16. RPBE has no dispersion term, so can put a state that dispersion binds, as it does a large adsorbed molecule, far too high. The methods' agreement is therefore also counted without it."], "members": [{"member": "Br₂", "note": "Its own record lists a doubt. Its saddle is very loose, or another motion's.", "r²SCAN+rVV10": 0.1, "HSE06-D3(BJ)": 0.1, "rev-vdW-DF2": 0.1, "RPBE": 0.25}, {"member": "CCl₄", "note": "Its path leads to CCl₃ (near the surface, with no covalent bond to it) + Cl (on 1 In), in a form 2.28 eV above the lowest product found in r²SCAN+rVV10. The barrier to that one wasn't calculated.", "r²SCAN+rVV10": 0.53, "HSE06-D3(BJ)": 0.84, "rev-vdW-DF2": 0.51, "RPBE": 0.92}, {"member": "CF₃I", "note": "Its path leads to CF₃ (on 1 In) + I (on 1 P), in a form 1.58 eV above the lowest product found in r²SCAN+rVV10. The barrier to that one wasn't calculated.", "r²SCAN+rVV10": 0.94, "HSE06-D3(BJ)": 1.05, "rev-vdW-DF2": 0.85, "RPBE": 1.01, "ωB97M-V": 1.22}, {"member": "CF₄", "r²SCAN+rVV10": 2.41, "HSE06-D3(BJ)": 2.84, "rev-vdW-DF2": 2.16, "RPBE": 2.56}, {"member": "CHF₃", "r²SCAN+rVV10": 1.21, "HSE06-D3(BJ)": 1.49, "rev-vdW-DF2": 1.21, "RPBE": 1.57, "ωB97M-V": 1.49}, {"member": "CH₂F₂", "r²SCAN+rVV10": 0.86, "HSE06-D3(BJ)": 1.07, "rev-vdW-DF2": 0.85, "RPBE": 1.12, "ωB97M-V": 1.14}, {"member": "CH₃Cl", "r²SCAN+rVV10": 0.54, "HSE06-D3(BJ)": 0.67, "rev-vdW-DF2": 0.54, "RPBE": 0.7, "ωB97M-V": 0.81}, {"member": "CH₃F", "r²SCAN+rVV10": 0.64, "HSE06-D3(BJ)": 0.83, "rev-vdW-DF2": 0.63, "RPBE": 0.84, "ωB97M-V": 0.89}, {"member": "COF₂", "r²SCAN+rVV10": 0.09, "HSE06-D3(BJ)": 0.17, "rev-vdW-DF2": 0.05, "RPBE": 0.21, "ωB97M-V": 0.25}, {"member": "ClF₃", "note": "No saddle was found.", "r²SCAN+rVV10": 0.0}, {"member": "Cl₂", "note": "Its path leads to Cl (on 1 In and 1 P) + Cl (on 1 In), in a form 1.04 eV above the lowest product found in r²SCAN+rVV10. The barrier to that one wasn't calculated.", "r²SCAN+rVV10": 0.06, "HSE06-D3(BJ)": 0.17, "rev-vdW-DF2": 0.04, "RPBE": 0.21}, {"member": "F₂", "note": "No saddle was found.", "r²SCAN+rVV10": 0.0}, {"member": "NF₃", "r²SCAN+rVV10": 0.08, "HSE06-D3(BJ)": 0.34, "rev-vdW-DF2": 0.05, "RPBE": 0.36, "ωB97M-V": 0.34}, {"member": "PF₃", "note": "Its own record lists a doubt. Its saddle is very loose, or another motion's.", "r²SCAN+rVV10": 0.5, "HSE06-D3(BJ)": 0.56, "rev-vdW-DF2": 0.42, "RPBE": 0.68, "ωB97M-V": 0.6}, {"member": "SF₄", "note": "Its own record lists a doubt. Its saddle is very loose, or another motion's.", "r²SCAN+rVV10": 0.09, "HSE06-D3(BJ)": 0.19, "rev-vdW-DF2": 0.07, "RPBE": 0.25, "ωB97M-V": 0.16}, {"member": "SF₆", "note": "Its own record lists a doubt. Its path leads to 2 F (each on 1 In) + SF₄ (near the surface, with no covalent bond to it), in a form 0.50 eV above the lowest product found in r²SCAN+rVV10. The barrier to that one wasn't calculated.", "r²SCAN+rVV10": 0.96, "HSE06-D3(BJ)": 1.37, "rev-vdW-DF2": 0.59, "RPBE": 0.78}, {"member": "SOCl₂", "note": "Its own record lists a doubt. Its saddle is very loose, or another motion's.", "r²SCAN+rVV10": 0.01, "HSE06-D3(BJ)": 0.02, "rev-vdW-DF2": 0.0, "RPBE": 0.12}, {"member": "XeF₂", "note": "Its path leads to 2 F (each on 1 In) + Xe (near the surface, with no covalent bond to it), in a form 1.28 eV above the lowest product found in r²SCAN+rVV10. The barrier to that one wasn't calculated.", "r²SCAN+rVV10": 0.08, "HSE06-D3(BJ)": 0.31, "rev-vdW-DF2": 0.0, "RPBE": -0.02}], "agreement": {"margin": 0.03, "all methods but RPBE": {"on_each_member's_sign": {"agree": 14, "disagree": 0, "too_close_to_tell": 2}, "on_each_pair's_order": {"agree": 97, "disagree": 10, "too_close_to_tell": 13}}, "all methods": {"on_each_member's_sign": {"agree": 14, "disagree": 0, "too_close_to_tell": 2}, "on_each_pair's_order": {"agree": 95, "disagree": 15, "too_close_to_tell": 10}}, "HSE06-D3(BJ) against r²SCAN+rVV10": {"on_each_member's_sign": {"agree": 15, "disagree": 0, "too_close_to_tell": 1}, "on_each_pair's_order": {"agree": 100, "disagree": 1, "too_close_to_tell": 19}, "mean_difference": 0.182, "mean_absolute_difference_as_percent_of_the_mean_size": 32.1, "mean_absolute_difference_in_changes_between_members_as_percent_of_their_mean_size": 23.5}, "rev-vdW-DF2 against r²SCAN+rVV10": {"on_each_member's_sign": {"agree": 14, "disagree": 0, "too_close_to_tell": 2}, "on_each_pair's_order": {"agree": 99, "disagree": 2, "too_close_to_tell": 19}, "mean_difference": -0.0644, "mean_absolute_difference_as_percent_of_the_mean_size": 11.3, "mean_absolute_difference_in_changes_between_members_as_percent_of_their_mean_size": 14.2}, "ωB97M-V against r²SCAN+rVV10": {"on_each_member's_sign": {"agree": 9, "disagree": 0}, "on_each_pair's_order": {"agree": 33, "disagree": 0, "too_close_to_tell": 3}, "mean_difference": 0.217, "mean_absolute_difference_as_percent_of_the_mean_size": 39.4, "mean_absolute_difference_in_changes_between_members_as_percent_of_their_mean_size": 18.7}, "RPBE against r²SCAN+rVV10": {"on_each_member's_sign": {"agree": 14, "disagree": 0, "too_close_to_tell": 2}, "on_each_pair's_order": {"agree": 96, "disagree": 6, "too_close_to_tell": 18}, "mean_difference": 0.154, "mean_absolute_difference_as_percent_of_the_mean_size": 33.2, "mean_absolute_difference_in_changes_between_members_as_percent_of_their_mean_size": 24.3}}}, {"quantity": "the saddle's energy from the gas, in eV", "methods_and_checks": ["Plane-wave PAW DFT on slabs in the DFT code, with no zero-point terms. A learned potential proposed the structures, r²SCAN+rVV10 converged them, and any other method is a single point on those. This sort of step hasn't been checked against measurements. Where 17 saddles from the same search were set against experiments, mostly for small molecules on silicon and metals, r²SCAN+rVV10's energy from the gas was off by 0.38 eV on average (70% of their mean size), and too low in 16. RPBE has no dispersion term, so can put a state that dispersion binds, as it does a large adsorbed molecule, far too high. The methods' agreement is therefore also counted without it."], "members": [{"member": "Br₂", "note": "Its own record lists a doubt. Its saddle is very loose, or another motion's.", "r²SCAN+rVV10": -0.68, "HSE06-D3(BJ)": -0.65, "rev-vdW-DF2": -0.67, "RPBE": -0.01}, {"member": "CCl₄", "note": "Its path leads to CCl₃ (near the surface, with no covalent bond to it) + Cl (on 1 In), in a form 2.28 eV above the lowest product found in r²SCAN+rVV10. The barrier to that one wasn't calculated.", "r²SCAN+rVV10": 0.05, "HSE06-D3(BJ)": 0.26, "rev-vdW-DF2": 0.1, "RPBE": 0.92}, {"member": "CF₃I", "note": "Its path leads to CF₃ (on 1 In) + I (on 1 P), in a form 1.58 eV above the lowest product found in r²SCAN+rVV10. The barrier to that one wasn't calculated.", "r²SCAN+rVV10": 0.28, "HSE06-D3(BJ)": 0.3, "rev-vdW-DF2": 0.25, "RPBE": 0.99, "ωB97M-V": 0.64}, {"member": "CF₄", "r²SCAN+rVV10": 2.16, "HSE06-D3(BJ)": 2.65, "rev-vdW-DF2": 1.99, "RPBE": 2.56}, {"member": "CHF₃", "r²SCAN+rVV10": 0.85, "HSE06-D3(BJ)": 1.17, "rev-vdW-DF2": 0.96, "RPBE": 1.57, "ωB97M-V": 1.12}, {"member": "CH₂F₂", "r²SCAN+rVV10": 0.45, "HSE06-D3(BJ)": 0.71, "rev-vdW-DF2": 0.55, "RPBE": 1.12, "ωB97M-V": 0.71}, {"member": "CH₃Cl", "r²SCAN+rVV10": -0.05, "HSE06-D3(BJ)": 0.04, "rev-vdW-DF2": 0.05, "RPBE": 0.7, "ωB97M-V": 0.2}, {"member": "CH₃F", "r²SCAN+rVV10": 0.16, "HSE06-D3(BJ)": 0.39, "rev-vdW-DF2": 0.27, "RPBE": 0.84, "ωB97M-V": 0.38}, {"member": "COF₂", "r²SCAN+rVV10": -0.47, "HSE06-D3(BJ)": -0.33, "rev-vdW-DF2": -0.35, "RPBE": 0.21, "ωB97M-V": -0.32}, {"member": "ClF₃", "note": "A path with no barrier was found."}, {"member": "Cl₂", "note": "Its path leads to Cl (on 1 In and 1 P) + Cl (on 1 In), in a form 1.04 eV above the lowest product found in r²SCAN+rVV10. The barrier to that one wasn't calculated.", "r²SCAN+rVV10": -0.54, "HSE06-D3(BJ)": -0.28, "rev-vdW-DF2": -0.59, "RPBE": 0.05}, {"member": "F₂", "note": "A path with no barrier was found."}, {"member": "NF₃", "r²SCAN+rVV10": -0.19, "HSE06-D3(BJ)": 0.12, "rev-vdW-DF2": -0.11, "RPBE": 0.36, "ωB97M-V": 0.07}, {"member": "PF₃", "note": "Its own record lists a doubt. Its saddle is very loose, or another motion's.", "r²SCAN+rVV10": 0.02, "HSE06-D3(BJ)": 0.05, "rev-vdW-DF2": 0.1, "RPBE": 0.68, "ωB97M-V": 0.19}, {"member": "SF₄", "note": "Its own record lists a doubt. Its saddle is very loose, or another motion's.", "r²SCAN+rVV10": -0.78, "HSE06-D3(BJ)": -0.52, "rev-vdW-DF2": -0.68, "RPBE": 0.16, "ωB97M-V": -0.41}, {"member": "SF₆", "note": "Its own record lists a doubt. Its path leads to 2 F (each on 1 In) + SF₄ (near the surface, with no covalent bond to it), in a form 0.50 eV above the lowest product found in r²SCAN+rVV10. The barrier to that one wasn't calculated.", "r²SCAN+rVV10": 0.65, "HSE06-D3(BJ)": 1.08, "rev-vdW-DF2": 0.37, "RPBE": 0.78}, {"member": "SOCl₂", "note": "Its own record lists a doubt. Its saddle is very loose, or another motion's.", "r²SCAN+rVV10": -0.67, "HSE06-D3(BJ)": -0.74, "rev-vdW-DF2": -0.59, "RPBE": 0.12}, {"member": "XeF₂", "note": "Its path leads to 2 F (each on 1 In) + Xe (near the surface, with no covalent bond to it), in a form 1.28 eV above the lowest product found in r²SCAN+rVV10. The barrier to that one wasn't calculated.", "r²SCAN+rVV10": -0.62, "HSE06-D3(BJ)": -0.33, "rev-vdW-DF2": -0.59, "RPBE": -0.17}], "agreement": {"margin": 0.03, "all methods but RPBE": {"on_each_member's_sign": {"agree": 13, "disagree": 2, "too_close_to_tell": 1}, "on_each_pair's_order": {"agree": 106, "disagree": 8, "too_close_to_tell": 6}}, "all methods": {"on_each_member's_sign": {"agree": 8, "disagree": 6, "too_close_to_tell": 2}, "on_each_pair's_order": {"agree": 99, "disagree": 17, "too_close_to_tell": 4}}, "HSE06-D3(BJ) against r²SCAN+rVV10": {"on_each_member's_sign": {"agree": 13, "disagree": 2, "too_close_to_tell": 1}, "on_each_pair's_order": {"agree": 110, "disagree": 6, "too_close_to_tell": 4}, "mean_difference": 0.206, "mean_absolute_difference_as_percent_of_the_mean_size": 39.9, "mean_absolute_difference_in_changes_between_members_as_percent_of_their_mean_size": 22.1}, "rev-vdW-DF2 against r²SCAN+rVV10": {"on_each_member's_sign": {"agree": 14, "disagree": 1, "too_close_to_tell": 1}, "on_each_pair's_order": {"agree": 112, "disagree": 1, "too_close_to_tell": 7}, "mean_difference": 0.0275, "mean_absolute_difference_as_percent_of_the_mean_size": 17.4, "mean_absolute_difference_in_changes_between_members_as_percent_of_their_mean_size": 13.9}, "ωB97M-V against r²SCAN+rVV10": {"on_each_member's_sign": {"agree": 6, "disagree": 2, "too_close_to_tell": 1}, "on_each_pair's_order": {"agree": 35, "disagree": 0, "too_close_to_tell": 1}, "mean_difference": 0.257, "mean_absolute_difference_as_percent_of_the_mean_size": 71.1, "mean_absolute_difference_in_changes_between_members_as_percent_of_their_mean_size": 15.0}, "RPBE against r²SCAN+rVV10": {"on_each_member's_sign": {"agree": 8, "disagree": 6, "too_close_to_tell": 2}, "on_each_pair's_order": {"agree": 105, "disagree": 12, "too_close_to_tell": 3}, "mean_difference": 0.641, "mean_absolute_difference_as_percent_of_the_mean_size": 119.0, "mean_absolute_difference_in_changes_between_members_as_percent_of_their_mean_size": 25.6}}}, {"quantity": "the adsorption energy, in eV", "methods_and_checks": ["Plane-wave PAW DFT on slabs in the DFT code, with no zero-point terms. A learned potential proposed the structures, r²SCAN+rVV10 converged them, and any other method is a single point on those. This sort of step hasn't been checked against measurements. Where 17 saddles from the same search were set against experiments, mostly for small molecules on silicon and metals, r²SCAN+rVV10's energy from the gas was off by 0.38 eV on average (70% of their mean size), and too low in 16. RPBE has no dispersion term, so can put a state that dispersion binds, as it does a large adsorbed molecule, far too high. The methods' agreement is therefore also counted without it."], "members": [{"member": "Br₂", "note": "Its own record lists a doubt.", "r²SCAN+rVV10": -0.78, "HSE06-D3(BJ)": -0.75, "rev-vdW-DF2": -0.77, "RPBE": -0.25}, {"member": "CCl₄", "r²SCAN+rVV10": -0.49, "HSE06-D3(BJ)": -0.58, "rev-vdW-DF2": -0.4, "RPBE": 0.33}, {"member": "CF₃I", "r²SCAN+rVV10": -0.66, "HSE06-D3(BJ)": -0.75, "rev-vdW-DF2": -0.59, "RPBE": -0.02, "ωB97M-V": -0.59}, {"member": "CF₄", "r²SCAN+rVV10": -0.25, "HSE06-D3(BJ)": -0.19, "rev-vdW-DF2": -0.16, "RPBE": 0.15}, {"member": "CHF₃", "r²SCAN+rVV10": -0.36, "HSE06-D3(BJ)": -0.32, "rev-vdW-DF2": -0.26, "RPBE": 0.07, "ωB97M-V": -0.37}, {"member": "CH₂F₂", "r²SCAN+rVV10": -0.42, "HSE06-D3(BJ)": -0.36, "rev-vdW-DF2": -0.3, "RPBE": 0.04, "ωB97M-V": -0.43}, {"member": "CH₃Cl", "r²SCAN+rVV10": -0.59, "HSE06-D3(BJ)": -0.63, "rev-vdW-DF2": -0.49, "RPBE": 0.0, "ωB97M-V": -0.61}, {"member": "CH₃F", "r²SCAN+rVV10": -0.49, "HSE06-D3(BJ)": -0.44, "rev-vdW-DF2": -0.36, "RPBE": 0.0, "ωB97M-V": -0.51}, {"member": "COF₂", "r²SCAN+rVV10": -0.56, "HSE06-D3(BJ)": -0.5, "rev-vdW-DF2": -0.4, "RPBE": 0.04, "ωB97M-V": -0.57}, {"member": "Cl₂", "r²SCAN+rVV10": -0.61, "HSE06-D3(BJ)": -0.45, "rev-vdW-DF2": -0.63, "RPBE": -0.16}, {"member": "NF₃", "r²SCAN+rVV10": -0.27, "HSE06-D3(BJ)": -0.22, "rev-vdW-DF2": -0.17, "RPBE": 0.17, "ωB97M-V": -0.27}, {"member": "PF₃", "note": "Its own record lists a doubt.", "r²SCAN+rVV10": -0.48, "HSE06-D3(BJ)": -0.51, "rev-vdW-DF2": -0.31, "RPBE": 0.11, "ωB97M-V": -0.41}, {"member": "SF₆", "note": "Its own record lists a doubt.", "r²SCAN+rVV10": -0.3, "HSE06-D3(BJ)": -0.29, "rev-vdW-DF2": -0.22, "RPBE": 0.19}, {"member": "SOCl₂", "note": "Its own record lists a doubt.", "r²SCAN+rVV10": -0.69, "HSE06-D3(BJ)": -0.76, "rev-vdW-DF2": -0.58, "RPBE": 0.08}, {"member": "XeF₂", "r²SCAN+rVV10": -0.71, "HSE06-D3(BJ)": -0.64, "rev-vdW-DF2": -0.59, "RPBE": -0.15}], "agreement": {"margin": 0.03, "all methods but RPBE": {"on_each_member's_sign": {"agree": 15, "disagree": 0}, "on_each_pair's_order": {"agree": 79, "disagree": 10, "too_close_to_tell": 16}}, "all methods": {"on_each_member's_sign": {"agree": 3, "disagree": 9, "too_close_to_tell": 3}, "on_each_pair's_order": {"agree": 60, "disagree": 26, "too_close_to_tell": 19}}, "HSE06-D3(BJ) against r²SCAN+rVV10": {"on_each_member's_sign": {"agree": 15, "disagree": 0}, "on_each_pair's_order": {"agree": 85, "disagree": 5, "too_close_to_tell": 15}, "mean_difference": 0.018, "mean_absolute_difference_as_percent_of_the_mean_size": 11.9, "mean_absolute_difference_in_changes_between_members_as_percent_of_their_mean_size": 39.9}, "rev-vdW-DF2 against r²SCAN+rVV10": {"on_each_member's_sign": {"agree": 15, "disagree": 0}, "on_each_pair's_order": {"agree": 90, "disagree": 3, "too_close_to_tell": 12}, "mean_difference": 0.0953, "mean_absolute_difference_as_percent_of_the_mean_size": 19.2, "mean_absolute_difference_in_changes_between_members_as_percent_of_their_mean_size": 27.2}, "ωB97M-V against r²SCAN+rVV10": {"on_each_member's_sign": {"agree": 8, "disagree": 0}, "on_each_pair's_order": {"agree": 23, "disagree": 0, "too_close_to_tell": 5}, "mean_difference": 0.00875, "mean_absolute_difference_as_percent_of_the_mean_size": 5.5, "mean_absolute_difference_in_changes_between_members_as_percent_of_their_mean_size": 25.8}, "RPBE against r²SCAN+rVV10": {"on_each_member's_sign": {"agree": 3, "disagree": 9, "too_close_to_tell": 3}, "on_each_pair's_order": {"agree": 72, "disagree": 15, "too_close_to_tell": 18}, "mean_difference": 0.551, "mean_absolute_difference_as_percent_of_the_mean_size": 107.8, "mean_absolute_difference_in_changes_between_members_as_percent_of_their_mean_size": 69.9}}}, {"quantity": "the reaction energy, in eV", "methods_and_checks": ["Plane-wave PAW DFT on slabs in the DFT code, with no zero-point terms. A learned potential proposed the structures, r²SCAN+rVV10 converged them, and any other method is a single point on those. This sort of step hasn't been checked against measurements. Where 17 saddles from the same search were set against experiments, mostly for small molecules on silicon and metals, r²SCAN+rVV10's energy from the gas was off by 0.38 eV on average (70% of their mean size), and too low in 16. RPBE has no dispersion term, so can put a state that dispersion binds, as it does a large adsorbed molecule, far too high. The methods' agreement is therefore also counted without it. A member's note names its product. In a plain one just one of the gas's bonds has parted, no halogen has taken the site of one of the surface's anions, and no two of those have bonded. A product that has reacted further can lie far lower, and so doesn't compare with plain ones."], "members": [{"member": "Br₂", "note": "Its own record lists a doubt. Its path ends as Br (on 1 In) + Br (on 1 P). It's to the lowest product found, which is at another bond or site than the path. The path's own is -2.52 eV in r²SCAN+rVV10. The lowest product found is another form of Br (on 1 In) + Br (on 1 P).", "r²SCAN+rVV10": -2.95, "HSE06-D3(BJ)": -3.07, "rev-vdW-DF2": -2.68, "RPBE": -2.06}, {"member": "CCl₄", "note": "Its path ends as CCl₃ (near the surface, with no covalent bond to it) + Cl (on 1 In). It's to the lowest product found, which is at another bond or site than the path. The path's own is -0.07 eV in r²SCAN+rVV10. The lowest product found with no other bond of the gas parted is CCl₃ (on 1 P) + Cl (on 1 In).", "r²SCAN+rVV10": -2.35, "HSE06-D3(BJ)": -2.51, "rev-vdW-DF2": -2.13, "RPBE": -1.06}, {"member": "CF₃I", "note": "Its path ends as CF₃ (on 1 In) + I (on 1 P). It's to the lowest product found, which is at another bond or site than the path. The path's own is -0.68 eV in r²SCAN+rVV10. The lowest product found with no other bond of the gas parted is CF₃ (on 1 P) + I (on 1 In).", "r²SCAN+rVV10": -2.26, "HSE06-D3(BJ)": -2.39, "rev-vdW-DF2": -2.03, "RPBE": -1.29, "ωB97M-V": -2.4}, {"member": "CF₄", "note": "Its path ends as CF₃ (on 1 P) + F (on 1 In). It's to the lowest product found, which is at another bond or site than the path. The path's own is -0.54 eV in r²SCAN+rVV10. The lowest product found with no other bond of the gas parted is another form of CF₃ (on 1 P) + F (on 1 In).", "r²SCAN+rVV10": -0.89, "HSE06-D3(BJ)": -0.74, "rev-vdW-DF2": -0.84, "RPBE": -0.34}, {"member": "CHF₃", "note": "Its path ends as CHF₂ (on 1 P) + F (on 1 In). It's to the lowest product found, which is at another bond or site than the path. The path's own is -0.82 eV in r²SCAN+rVV10. The lowest product found with no other bond of the gas parted is another form of CHF₂ (on 1 P) + F (on 1 In).", "r²SCAN+rVV10": -0.92, "HSE06-D3(BJ)": -0.79, "rev-vdW-DF2": -0.83, "RPBE": -0.34, "ωB97M-V": -0.95}, {"member": "CH₂F₂", "note": "Its path ends as CH₂F (on 1 P) + F (on 1 In). It's to the lowest product found, which is at another bond or site than the path. The path's own is -1.10 eV in r²SCAN+rVV10. The lowest product found with no other bond of the gas parted is another form of CH₂F (on 1 P) + F (on 1 In).", "r²SCAN+rVV10": -1.25, "HSE06-D3(BJ)": -1.15, "rev-vdW-DF2": -1.1, "RPBE": -0.66, "ωB97M-V": -1.26}, {"member": "CH₃Cl", "note": "Its path ends as CH₃ (on 1 P) + Cl (on 1 In). It's to the lowest product found, which is at another bond or site than the path. The path's own is -1.82 eV in r²SCAN+rVV10. The lowest product found with no other bond of the gas parted is another form of CH₃ (on 1 P) + Cl (on 1 In).", "r²SCAN+rVV10": -2.03, "HSE06-D3(BJ)": -2.09, "rev-vdW-DF2": -1.82, "RPBE": -1.3, "ωB97M-V": -2.06}, {"member": "CH₃F", "note": "Its path ends as CH₃ (on 1 P) + F (on 1 In). It's to the lowest product found, which is at another bond or site than the path. The path's own is -1.64 eV in r²SCAN+rVV10. The lowest product found with no other bond of the gas parted is another form of CH₃ (on 1 P) + F (on 1 In).", "r²SCAN+rVV10": -1.7, "HSE06-D3(BJ)": -1.64, "rev-vdW-DF2": -1.52, "RPBE": -1.15, "ωB97M-V": -1.67}, {"member": "COF₂", "note": "Its path ends as COF (on 1 P) + F (on 1 In). It's to the lowest product found, which is at another bond or site than the path. The path's own is -1.10 eV in r²SCAN+rVV10. The lowest product found with no other bond of the gas parted is another form of COF (on 1 P) + F (on 1 In).", "r²SCAN+rVV10": -1.35, "HSE06-D3(BJ)": -1.19, "rev-vdW-DF2": -1.26, "RPBE": -0.74, "ωB97M-V": -1.33}, {"member": "ClF₃", "note": "Its path ends as ClF₂ (on 2 In) + F (on 1 P). It's to the lowest product found, which is at another bond or site than the path. The path's own is -4.86 eV in r²SCAN+rVV10. The lowest product found with no other bond of the gas parted is another form of ClF₂ (on 2 In) + F (on 1 P).", "r²SCAN+rVV10": -5.53, "HSE06-D3(BJ)": -5.47, "rev-vdW-DF2": -5.17, "RPBE": -4.46, "ωB97M-V": -5.8}, {"member": "Cl₂", "note": "Its path ends as Cl (on 1 In and 1 P) + Cl (on 1 In), with the surface's In49–P55 parted. It's to the lowest product found, which is at another bond or site than the path. The path's own is -2.35 eV in r²SCAN+rVV10. The lowest product found is Cl (on 1 In) + Cl (on 1 P).", "r²SCAN+rVV10": -3.39, "HSE06-D3(BJ)": -3.42, "rev-vdW-DF2": -3.12, "RPBE": -2.61}, {"member": "F₂", "note": "Its path ends as F (on 1 In and 1 P) + F (on 1 In), with the surface's In49–P55 parted. It's to the lowest product found, which is at another bond or site than the path. The path's own is -5.51 eV in r²SCAN+rVV10. The lowest product found is F (on 1 In) + F (on 1 P).", "r²SCAN+rVV10": -6.24, "HSE06-D3(BJ)": -6.13, "rev-vdW-DF2": -5.98, "RPBE": -5.6, "ωB97M-V": -6.27}, {"member": "NF₃", "note": "Its path ends as F (on 1 In) + NF₂ (on 1 P). It's to the lowest product found, which is at another bond or site than the path. The path's own is -2.16 eV in r²SCAN+rVV10. The lowest product found with no other bond of the gas parted is another form of F (on 1 In) + NF₂ (on 1 P).", "r²SCAN+rVV10": -2.5, "HSE06-D3(BJ)": -2.35, "rev-vdW-DF2": -2.38, "RPBE": -1.81, "ωB97M-V": -2.59}, {"member": "PF₃", "note": "Its own record lists a doubt. Its path ends as F (on 1 In) + PF₂ (on 1 P). It's to the lowest product found, which is at another bond or site than the path. The path's own is -0.23 eV in r²SCAN+rVV10. The lowest product found with no other bond of the gas parted is another form of F (on 1 In) + PF₂ (on 1 P).", "r²SCAN+rVV10": -0.34, "HSE06-D3(BJ)": -0.34, "rev-vdW-DF2": -0.24, "RPBE": 0.25, "ωB97M-V": -0.24}, {"member": "SF₄", "note": "Its own record lists a doubt. Its path ends as 2 F (each on 1 In) + SF₂ (on 1 P). It's to the lowest product found, which is at another bond or site than the path. The path's own is -1.61 eV in r²SCAN+rVV10. The lowest product found with no other bond of the gas parted is F (on 1 In) + SF₃ (on 1 P).", "r²SCAN+rVV10": -1.71, "HSE06-D3(BJ)": -1.63, "rev-vdW-DF2": -1.64, "RPBE": -1.0, "ωB97M-V": -1.68}, {"member": "SF₆", "note": "Its own record lists a doubt. Its path ends as 2 F (each on 1 In) + SF₄ (near the surface, with no covalent bond to it). It's to the lowest product found, which is at another bond or site than the path. The path's own is -0.83 eV in r²SCAN+rVV10. The lowest product found with no other bond of the gas parted is F (on 1 In) + SF₅ (on 1 P). At another site the product's fragments didn't hold, but parted further as DFT relaxed them, for a reaction energy of -2.53 eV in r²SCAN+rVV10.", "r²SCAN+rVV10": -1.33, "HSE06-D3(BJ)": -1.22, "rev-vdW-DF2": -1.42, "RPBE": -0.73}, {"member": "SOCl₂", "note": "Its own record lists a doubt. Its path ends as Cl (on 1 In) + SOCl (on 1 In and 1 P).", "r²SCAN+rVV10": -2.26, "HSE06-D3(BJ)": -2.27, "rev-vdW-DF2": -2.07, "RPBE": -1.13}, {"member": "XeF₂", "note": "The value isn't for a plain product, since two of the gas's bonds have parted. A separate search gave no usable product with just one of the gas's bonds parted. Its path ends as 2 F (each on 1 In) + Xe (near the surface, with no covalent bond to it). It's to the lowest product found, which is at another bond or site than the path. The path's own is -3.82 eV in r²SCAN+rVV10. The lowest product found with the same fragments as the path's end is F (on 1 In) + F (on 1 P) + Xe (resting on 1 In).", "r²SCAN+rVV10": -5.1, "HSE06-D3(BJ)": -5.23, "rev-vdW-DF2": -4.67, "RPBE": -4.14}], "agreement": {"margin": 0.03, "all methods but RPBE": {"on_each_member's_sign": {"agree": 18, "disagree": 0}, "on_each_pair's_order": {"agree": 147, "disagree": 3, "too_close_to_tell": 3}}, "all methods": {"on_each_member's_sign": {"agree": 17, "disagree": 1}, "on_each_pair's_order": {"agree": 140, "disagree": 9, "too_close_to_tell": 4}}, "HSE06-D3(BJ) against r²SCAN+rVV10": {"on_each_member's_sign": {"agree": 18, "disagree": 0}, "on_each_pair's_order": {"agree": 147, "disagree": 2, "too_close_to_tell": 4}, "mean_difference": 0.0261, "mean_absolute_difference_as_percent_of_the_mean_size": 4.0, "mean_absolute_difference_in_changes_between_members_as_percent_of_their_mean_size": 7.0}, "rev-vdW-DF2 against r²SCAN+rVV10": {"on_each_member's_sign": {"agree": 18, "disagree": 0}, "on_each_pair's_order": {"agree": 149, "disagree": 0, "too_close_to_tell": 4}, "mean_difference": 0.178, "mean_absolute_difference_as_percent_of_the_mean_size": 7.7, "mean_absolute_difference_in_changes_between_members_as_percent_of_their_mean_size": 7.7}, "ωB97M-V against r²SCAN+rVV10": {"on_each_member's_sign": {"agree": 11, "disagree": 0}, "on_each_pair's_order": {"agree": 54, "disagree": 0, "too_close_to_tell": 1}, "mean_difference": -0.0382, "mean_absolute_difference_as_percent_of_the_mean_size": 3.0, "mean_absolute_difference_in_changes_between_members_as_percent_of_their_mean_size": 5.6}, "RPBE against r²SCAN+rVV10": {"on_each_member's_sign": {"agree": 17, "disagree": 1}, "on_each_pair's_order": {"agree": 142, "disagree": 5, "too_close_to_tell": 6}, "mean_difference": 0.774, "mean_absolute_difference_as_percent_of_the_mean_size": 31.6, "mean_absolute_difference_in_changes_between_members_as_percent_of_their_mean_size": 13.9}}}]}